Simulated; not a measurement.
{"formula": "NdCrB4", "space_group": "Pbam", "property": "orbital make-up of the electronic states", "method": {"name": "r²SCAN, with Löwdin's projections of the states", "program": "our DFT code", "known_error": "In our tests on 61 crystals, our DFT code and VASP agreed within 0.05 eV on a centre and 1 point on a share nine times in ten, but another choice of orbitals often changes a share by 10 to 60% of itself, and typically moves a centre by 0.1 eV, or by 0.3 for an early metal's d and 0.7 for a metal's p."}, "notes": ["Our DFT code projects the states on free atoms' orbitals, made orthogonal by Löwdin's method, and our own script averages over energy, so counts and shares are approximate.", "A shell's centre is the mean energy of the middle 80% of its filled states, over all its element's atoms, and its marks are the means around their 10% and 90% points. Its count includes its share of the bonds, so a formally empty shell has one too.", "Energies are from the Fermi level, and states are counted down to −17 eV. A shell may have gaps between its marks, so its centre is a mean and needn't be a level. Weight in a distant band can pull a mark far out, and the centre too.", "Densities of states are of both spins, and are converged to about 5%, except beside narrow peaks and in dips. Those at the Fermi level are averaged over about 0.1 eV, so beside a steep edge they take in its tail.", "The rest of the states lies in shells that aren't named, such as most elements' outer s, or in no orbital, as between the atoms. Most metals' empty p shells aren't projected on, so their neighbours' counts and shares take in part of that weight.", "The d shell of Nd is wide enough to take in part of the neighbours' states, so its weight in the filled states and at the Fermi level can be too high.", "The remaining notes are on the crystal's structure and ground state.", "Nd is calculated as trivalent, with its 4f electrons held in the core, so their moment and levels are left out. Its PAW file is pslibrary's, regenerated with an added f projector that was set by agreement with VASP.", "r²SCAN can give a metal moments that are too large, or that the real one lacks, and can choose the wrong order."], "values": {"filled_shells": {"Nd 5d": {"electrons_per_atom": 2.1, "centre_eV": -3.73, "lower_mark_eV": -9.1, "upper_mark_eV": -1.0}, "Cr 3d": {"electrons_per_atom": 4.9, "centre_eV": -2.48, "lower_mark_eV": -5.9, "upper_mark_eV": -1.0}, "B 2p": {"electrons_per_atom": 2.4, "centre_eV": -3.99, "lower_mark_eV": -8.7, "upper_mark_eV": -1.6}}, "states_at_the_fermi_level_per_eV_per_atom": 0.055, "mean_states_per_eV_per_atom_in_ranges_from_the_fermi_level": {"−1.5 to 0 eV": 0.26, "−0.3 to 0 eV": 0.092, "0 to 0.3 eV": 0.054, "0 to 1.5 eV": 0.32}, "shares_at_the_fermi_level_percent": {"Cr 3d": 41, "Nd 5d": 34, "B 2p": 20, "the rest": 4}, "states_at_the_fermi_level_per_eV_per_atom_of_its_element": {"Nd 5d": 0.11, "Cr 3d": 0.14, "B 2p": 0.017}}, "structure": {"cell": {"a": 6.056, "b": 11.718, "c": 3.564}, "sites": [["Nd", "4g", 0.1221, 0.1516, 0], ["Cr", "4g", 0.1245, 0.4179, 0], ["B", "4h", 0.0252, 0.6882, 0.5], ["B", "4h", 0.1113, 0.5452, 0.5], ["B", "4h", 0.1419, 0.9672, 0.5], ["B", "4h", 0.2227, 0.8171, 0.5]], "relaxed_in": "r²SCAN", "starting_structure": "a calculated one from the Materials Project"}, "ground_state": {"method": "r²SCAN", "program": "our DFT code", "energy_above_hull_meV_per_atom": 0, "magnetic_order_without_4f_moments": "antiferromagnetic"}, "notes_on_the_results": {"notes": ["Within 1.5 eV of the Fermi level the density of states, per eV and atom and averaged over about 0.1 eV, is highest (0.58) at the lower end of that range. Within 1.5 eV of the Fermi level it is lowest (0.046) at +0.05 eV."]}, "run_times": {"this_property": ["Our DFT code, r²SCAN single point with density of states (24 atoms, 180 k-points, 1,188-point k-mesh for the density of states, spin-polarised): 3.7 min on 16 vCPUs (AMD EPYC)."]}}